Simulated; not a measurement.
{"formula": "Mn3Sn", "space_group": "Fm-3m", "property": "Mössbauer parameters", "of": {"nucleus": "119Sn"}, "method": {"name": "r²SCAN", "program": "dft", "known_error": "In our tests its isomer shifts missed 27 measured ones by 0.12 mm/s on average, and its splittings were typically a quarter off, and too large for tin(II)."}, "notes": ["The parameters are for atoms at rest. Velocities are for the γ ray of 23.87 keV.", "The hyperfine field rests on the calculated magnetic order, leaves out its orbital and dipolar parts, and isn't given as a value. At Sb in Pd₂MnSb it was 15% too large (Phys. Rev. C 13, OSTI 7362589).", "The isomer shift is against CaSnO₃ or SnO₂, from the density at the nucleus by a straight line that is fitted to the measured shifts of 27 sites. How well it ranks similar crystals hasn't been tested.", "The values leave out spin–orbit coupling.", "The remaining notes are on the crystal's structure and ground state.", "r²SCAN can give a metal moments that are too large, or that the real one lacks, and can choose the wrong order.", "r²SCAN's large moments on Mn made several metals' volumes over 5% too large in our tests."], "structure": {"cell": {"a": 6.394}, "sites": [["Mn", "4a", 0, 0, 0], ["Mn", "8c", 0.25, 0.25, 0.25], ["Sn", "4b", 0.5, 0.5, 0.5]], "relaxed_in": "r²SCAN", "starting_structure": "a calculated one from the Alexandria database"}, "values": {"sites": {"Sn": {"isomer_shift_mm_per_s": 1.48, "quadrupole_splitting_mm_per_s": 0, "contact_hyperfine_field_T": null}}}, "ground_state": {"method": "r²SCAN", "program": "dft", "energy_above_hull_meV_per_atom": 39, "magnetic_order": "ferrimagnetic"}, "notes_on_the_results": {"notes": ["At Sn the calculation gives a contact hyperfine field of −71.7 T, counted as positive along the crystal's net spin moment.", "By Löwdin's projections, Sn's valence shell holds 1.50 s and 3.74 p electrons. These counts move charge from anions to cations, so they compare only between sites with like neighbours, and to about 0.03 electron. In a few test crystals an s electron was worth about +3.6 mm/s of shift, and a p electron −0.4.", "The remaining notes are on the crystal's structure and ground state.", "The crystal lies 39 meV per atom above another structure of this formula, one built by analogy with a form of Ni₃Sn, in space group Pm-3m.", "Another structure of this formula, a measured one (COD 1522909) in space group P6_3/mmc, lies 22 meV per atom below the crystal."]}, "run_times": {"this_property": ["r²SCAN single point with electric field gradients (4 atoms, 25×25×25 k-mesh, spin-polarised): 46 s on 16 vCPUs (AMD EPYC).", "r²SCAN single point with electric field gradients (4 atoms, 18×18×18 k-mesh, spin-polarised): 56 s on 4 vCPUs (AMD EPYC).", "r²SCAN single point (4 atoms, 15×15×15 k-mesh, spin-polarised): 36 s on 4 vCPUs (AMD EPYC).", "Together these used 18 vCPU-minutes."]}}